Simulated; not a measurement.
{"formula": "ZrVSi", "space_group": "P4/nmm", "property": "magnetic ground state among collinear orders", "method": {"name": "r²SCAN", "program": "dft", "known_error": "On metals of V to Ni other than oxides and halides in our tests, it told rightly whether a magnet has a net moment or is an antiferromagnet in 82 of 96, made strong magnets' net moments 14% too large on average, and gave moments to 13 of 22 that have no magnetic order."}, "notes": ["The moments are spins alone, and a site's is that within a sphere whose radius is about 0.4 of its atom's shortest bond."], "caution": "Some of these results are doubtful; see the notes after them.", "structure": {"origin_choice": 2, "cell": {"a": 3.678, "c": 7.233}, "sites": [["Zr", "2c", 0.25, 0.25, 0.3591], ["V", "2a", 0.75, 0.25, 0], ["Si", "2c", 0.25, 0.25, 0.756]], "relaxed_in": "r²SCAN", "starting_structure": "a measured one from the Crystallography Open Database"}, "values": {"magnetic_order": "antiferromagnetic", "kind_of_order_is_decided_in_this_method": false, "net_moment_μB_per_formula_unit": 0.0, "site_moments_μB": {"V": [0.32, -0.32]}, "list_of_orders": [{"order": "the ground state's order (spins opposed in all of the V–V pairs at 2.60 Å)", "energy_meV_per_magnetic_atom": -0.9}, {"order": "no moments", "energy_meV_per_magnetic_atom": 0}]}, "ground_state": {"method": "r²SCAN", "program": "dft", "energy_above_hull_meV_per_atom": 0}, "notes_on_the_results": {"notes": ["By their coarse meshes of k-points, the list's energies can be several meV off.", "The magnetic order is undecided, since the lowest states are too close to rank with confidence. The values are for one of them. Spins are opposed in all of the V–V pairs at 2.60 Å and in none at 3.68 Å. Only some starts reach its moments, and DFT often gives such a metal moments that the real one lacks, so this one's may not be real.", "This is the lowest state found from ten collinear starts. The list's distances and energies, per V, are from rougher runs with fewer k-points, on the structure relaxed from parallel spins. With the full k-points, and relaxed only where that promised a gain, this state lies 0.3 meV per V below the state without moments."]}}